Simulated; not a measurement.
{"formula": "InCrF5", "space_group": "Immm", "property": "band gap", "method": {"name": "HSE06, without phonons or spin–orbit coupling", "program": "dft", "known_error": "In our tests on 44 magnetic insulators of 3d metals, HSE06 missed the measured gap, mostly an edge of absorption, by 0.7 eV on average, and was usually too wide."}, "notes": ["Whether the gap is direct is judged in the zone of the magnetic cell, which is twice as large as the crystal's primitive cell and folds its bands.", "Excitations within a partly filled d shell can absorb light far below this gap.", "HSE06 with spin–orbit coupling isn't set up here for magnets.", "Spin–orbit coupling, which is left out, may change this gap.", "The remaining notes are on the crystal's structure and ground state.", "r²SCAN+U can choose the wrong magnetic order, or give one to a crystal that really has none."], "values": {"band_gap_eV": 3.23, "gap_type": "direct", "least_direct_gap_eV": 3.23, "band_gap_with_spin_orbit_eV": null, "sizes_of_the_largest_moments_within_atomic_spheres_μB": {"Cr": 3.1}}, "structure": {"cell": {"a": 4.028, "b": 6.583, "c": 8.017}, "sites": [["In", "2a", 0, 0, 0], ["Cr", "2c", 0.5, 0.5, 0], ["F", "2b", 0, 0.5, 0.5], ["F", "4g", 0, 0.3137, 0], ["F", "4i", 0, 0, 0.2594]], "relaxed_in": "r²SCAN+U (U = 1 eV on Cr)", "starting_structure": "a calculated one from the Alexandria database"}, "ground_state": {"method": "r²SCAN+U", "program": "dft", "energy_above_hull_meV_per_atom": 133, "band_gap_eV": 1.87, "magnetic_order": "antiferromagnetic"}, "run_times": {"this_property": ["HSE06 single point with band energies (14 atoms, 45 k-points, bands at 6 k-points, spin-polarised): 36 s on 16 vCPUs (AMD EPYC)."]}}